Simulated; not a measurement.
{"film": "amorphous SrTiO₃", "guest": "K", "charge": "+1", "method": "Plane-wave PAW DFT in our DFT code, at Γ, in fixed periodic cells with one added atom of the guest. Many starts were proposed by a learned potential, and r²SCAN found every structure here, with a cutoff of 330 eV, coarse grids and a held total spin. Energies are single points at those structures, with a free spin and the program's search for lower electronic states, in r²SCAN, r²SCAN+rVV10 and PBEsol at 570 eV, and in HSE06 and DD-PBE0 at 510 eV. (The cutoffs are smooth, and the program's warnings quote their upper ends, 10% higher.) Another method may prefer another site, spin or path than r²SCAN's. DD-PBE0 is PBE0 with 1/ε∞ of exact exchange, here 0.26. A full shell with a wide gap was tested for a magnetic state only in r²SCAN. There is no spin–orbit coupling, and no thermal or zero-point term. A cell's highest filled and lowest empty Kohn–Sham levels are given where they lie at the guest, shifted for its images, which can put them outside the gap.", "cells": "The film is modelled by 6 periodic cells, with no surface, which were chosen from 8 for a low energy and a wide gap. First the learned potential PET-MAD-S 1.6 quenched them from the melt at a median rate of about 60 K/ps, with springs to keep hot anions from pairing. r²SCAN, in an earlier build of our DFT code, then aged each by keeping whichever of over 100 local disturbances lowered it, and r²SCAN+rVV10 relaxed it to zero stress. This record uses 2 of them.", "check_against_measurements": "This film and charge haven't been checked. In the method's main check, which it missed, singly charged ions' barriers in SiO₂ and As₂Se₃ were about a quarter too low. Six looser comparisons were from 56% too low to 31% too high, and four disputed or doubtful measurements were missed by factors of 2 to 9.", "known_errors": "Cells' barriers scatter by a median 21% of their mean. A missed chain leaves a barrier too high, and a missed site too low. Searched twice as hard from another seed, 11 barriers under 2.8 eV moved by a mean of 7% (37% at worst). Higher ones are usually too high: 11 moved by a mean of 12% (39% at worst), mostly downwards. The RPA, at r²SCAN's structures, differed from 113 full shells' barriers by a mean of 4%, and VASP's r²SCAN from 14 barriers by 1%. In cells four times as large, 9 barriers at charge +1 moved by a mean of 1.4%, and 3 other saddles weren't found again. Real films have rarer and deeper traps, and other defects, than a few small cells do.", "film_alone": {"atoms_in_a_cell": {"O": 63, "Sr": 21, "Ti": 21}, "density_g_per_cm3": 4.22, "r²SCAN_permittivity_at_Γ_as_a_median_of_three_cells": {"static": 15.32, "optical": 3.8}, "gap_at_Γ_eV": {"r²SCAN": 3.57, "r²SCAN+rVV10": 3.56, "PBEsol": 3.17, "HSE06": 4.8, "DD-PBE0": 5.67}}, "definitions": "A cell's barrier is the highest top on the lowest chain of hops found that takes the guest from its lowest site to a site at least 10 Å away, and counts from the lowest site. The search, in r²SCAN, pulled the guest from the low sites in many directions, ran elastic bands between some of them, converged the saddles that mattered, and relaxed to both sides of each. The other methods were run only at the first site and r²SCAN's one or two highest tops, so they can miss their own highest. It's that atom's own barrier, with no field and no other defect. The charge is the whole cell's, and the barrier has no correction for its images. The film's strain energy is that of its atoms as they stand, with the guest taken away, over the untouched film. Its lasting change compares the last site with the first, each emptied and relaxed. Two of the film's atoms count as bonded up to 0.33 Å over their covalent radii's sum, unless both are Si, Ge, B or P and they share two or more N, O or C neighbours. A bond is listed as broken or made only if their distance also changes by over 0.5 Å, and a metal's contacts with metals, Si or Ge aren't listed.", "this_charge's_mean_energy_over_the_stablest_at_mid-gap_eV": {"r²SCAN": 0.0, "HSE06": 0.0}, "mean_barrier_eV": {"r²SCAN": 2.23, "r²SCAN+rVV10": 2.24, "PBEsol": 1.93, "HSE06": 2.12, "DD-PBE0": 2.12}, "methods_spread_percent_of_r²SCAN's": 14, "methods_agree_on_the_cells'_order": true, "rates": {"about": "log₁₀ of the rate a second of such a move, from each method's mean barrier, with an assumed prefactor of 10¹³ a second, no field, and the film and the charge unchanged. An error of 0.2 eV is 1.5 powers of ten at 400 °C.", "100 °C": {"r²SCAN": -17.1, "r²SCAN+rVV10": -17.3, "PBEsol": -13.1, "HSE06": -15.6, "DD-PBE0": -15.6, "r²SCAN's_slowest_and_fastest_cells": [-20.2, -13.9]}, "400 °C": {"r²SCAN": -3.7, "r²SCAN+rVV10": -3.8, "PBEsol": -1.4, "HSE06": -2.9, "DD-PBE0": -2.9, "r²SCAN's_slowest_and_fastest_cells": [-5.4, -1.9]}}, "by_cell": {"cell 1": {"search": "3 paths that a learned potential proposed, 138 pulls and 6 bands met 79 sites and 17 converged saddles, in 7,423 force calls, of which the last 3,665 gained little or nothing.", "barrier_eV": {"r²SCAN": 2.46, "r²SCAN+rVV10": 2.47, "PBEsol": 2.16, "HSE06": 2.33, "DD-PBE0": 2.33, "RPA on r²SCAN's orbitals, at Γ only, with a screening cutoff of 400 eV": 2.49}, "r²SCAN": {"lowest_site": {"film's_bonds_changed": {"broken": {"Sr–O": 12, "Ti–O": 2}, "made": {"Sr–O": 9, "Ti–O": 2}}, "neighbours_Å": "O 2.60, O 2.67, O 2.69, O 2.73, O 2.86, O 2.94, O 3.15", "guest's_Bader_charge_e": 0.84, "cell's_moment_μB": 0, "film's_strain_energy_eV": 0.68, "atoms_within_3.6_Å_of_the_guest_xyz": "O -1.61 1.95 0.60; O -1.22 -1.94 -1.38; O 1.48 -1.72 -1.45; O 1.88 0.39 1.94; O -0.32 -2.62 1.11; O 2.23 1.13 -1.54; O -0.56 2.18 -2.21; Ti -2.11 -2.56 0.25; Ti 2.87 -0.62 -1.73; Sr 2.31 2.53 0.46; Sr 2.13 -2.77 0.68"}, "highest_top": {"distance_from_the_lowest_site_Å": 10.6, "film's_bonds_changed_since_then": {"broken": {"Sr–O": 12, "Ti–O": 1}, "made": {"Sr–O": 11, "Ti–O": 2}}, "neighbours_Å": "O 2.36, O 2.42, O 2.44, Sr 2.96, Sr 2.98, Sr 3.16", "guest's_Bader_charge_e": 0.81, "cell's_moment_μB": 0, "film's_strain_energy_eV": 1.62, "atoms_within_3.6_Å_of_the_guest_xyz": "O 2.19 0.11 0.87; O -1.04 1.10 -1.89; O -1.91 -0.15 1.52; Sr 0.32 -0.65 2.87; Sr 1.49 -0.37 -2.55; Sr -3.01 -0.41 -0.88; O 0.57 1.80 2.74; O -2.71 2.32 0.38"}, "hops": [{"top_eV": 2.41, "neighbours_at_the_top_Å": "O 2.40, O 2.71, O 2.71, O 2.75, Sr 2.88, O 3.08, O 3.26, Sr 3.32, Sr 3.38", "next_site_eV": 0.2, "neighbours_there_Å": "O 2.54, O 2.62, O 2.72, O 2.79, O 2.81, O 2.83, Sr 3.15", "guest_moves_Å": 3.5, "film's_largest_move_Å": 3.3}, {"top_eV": 1.52, "neighbours_at_the_top_Å": "O 2.46, O 2.47, O 2.65, O 2.65, O 3.25, O 3.25", "next_site_eV": 0.43, "neighbours_there_Å": "O 2.55, O 2.75, O 2.75, O 2.86, O 2.91, O 3.15, O 3.19, Sr 3.25, O 3.26, Sr 3.39", "guest_moves_Å": 5.2, "film's_largest_move_Å": 1.3, "lesser_sites_passed": 6}, {"top_eV": 2.46, "neighbours_at_the_top_Å": "O 2.36, O 2.42, O 2.44, Sr 2.96, Sr 2.98, Sr 3.16", "next_site_eV": 0.55, "neighbours_there_Å": "O 2.52, O 2.58, O 2.67, O 2.81, O 2.89, O 2.90, O 2.93", "guest_moves_Å": 4.2, "film's_largest_move_Å": 3.5}], "film's_bonds_changed_at_the_end": {"broken": {"Sr–O": 11, "Ti–O": 1}, "made": {"Sr–O": 9, "Ti–O": 1}}, "lasting_change_in_the_film_eV": 0.85}}, "cell 2": {"search": "291 pulls and 16 bands met 51 sites and 11 converged saddles, in 8,590 force calls, of which the last 3,883 gained little or nothing.", "barrier_eV": {"r²SCAN": 1.99, "r²SCAN+rVV10": 2.0, "PBEsol": 1.7, "HSE06": 1.91, "DD-PBE0": 1.91}, "r²SCAN": {"lowest_site": {"film's_bonds_changed": {"made": {"Sr–O": 1}}, "neighbours_Å": "O 2.50, O 2.56, O 2.67, O 2.70, O 2.77, O 2.94, O 2.97, O 3.05, Sr 3.13", "guest's_Bader_charge_e": 0.81, "cell's_moment_μB": 0, "film's_strain_energy_eV": 0.8, "atoms_within_3.6_Å_of_the_guest_xyz": "O 2.40 -0.69 0.12; O 0.03 -0.63 2.48; O -1.83 -1.37 -1.37; O -1.45 1.80 1.40; O -1.85 1.61 -1.29; O 2.12 1.93 -0.64; O 0.86 -2.79 -0.55; Ti 2.68 0.28 -1.37; O 1.41 0.29 -2.69; Sr -3.05 -0.20 0.66; Ti -0.85 0.98 3.06; Sr 0.17 -1.81 -2.83; Ti -1.81 2.94 -0.11; Sr 0.22 2.40 -2.53"}, "highest_top": {"distance_from_the_lowest_site_Å": 5.8, "film's_bonds_changed_since_then": {"broken": {"Sr–O": 8, "Ti–O": 1}, "made": {"Sr–O": 7}}, "neighbours_Å": "O 2.31, O 2.45, O 2.51, O 2.62, Sr 2.77, O 3.04, O 3.06, O 3.11, Sr 3.12", "guest's_Bader_charge_e": 0.8, "cell's_moment_μB": 0, "film's_strain_energy_eV": 1.89, "atoms_within_3.6_Å_of_the_guest_xyz": "O 0.42 1.73 -1.47; O -1.44 -1.97 -0.22; O 1.54 -1.95 -0.36; O 0.13 -1.10 2.37; Sr -1.77 0.50 2.08; Ti 0.07 -2.95 0.09; O -1.05 2.70 0.93; O -0.72 -0.35 -2.95; O -2.75 1.40 -0.35; Sr 2.77 0.08 -1.44; Ti -1.01 2.83 -0.93; Ti -0.15 1.28 -3.20; O 2.83 2.18 -0.29"}, "hops": [{"top_eV": 1.59, "neighbours_at_the_top_Å": "O 2.41, O 2.44, O 2.44, O 2.75, Sr 2.78, Sr 3.05, O 3.13, O 3.17", "next_site_eV": 1.34, "neighbours_there_Å": "O 2.39, O 2.53, O 2.54, O 2.76, O 2.86, Sr 2.95, Sr 2.96, Sr 2.98, O 3.01, O 3.02", "guest_moves_Å": 4.9, "film's_largest_move_Å": 0.6}, {"top_eV": 1.99, "neighbours_at_the_top_Å": "O 2.31, O 2.45, O 2.51, O 2.62, Sr 2.77, O 3.04, O 3.06, O 3.11, Sr 3.12", "next_site_eV": 1.23, "neighbours_there_Å": "O 2.47, O 2.49, O 2.59, O 2.63, O 2.70, O 2.88, Sr 3.10, O 3.28", "guest_moves_Å": 3.0, "film's_largest_move_Å": 1.7, "lesser_sites_passed": 1}, {"top_eV": 1.75, "neighbours_at_the_top_Å": "O 2.39, O 2.43, O 2.63, O 2.69, O 2.98, O 2.98, Sr 3.04, Sr 3.14", "next_site_eV": 1.31, "neighbours_there_Å": "O 2.35, O 2.38, O 2.59, O 2.81, O 2.86, Sr 2.87, O 3.01", "guest_moves_Å": 1.4, "film's_largest_move_Å": 1.7}, {"top_eV": 1.57, "top_is": "the highest point of a pull or a band, as no saddle converged", "neighbours_at_the_top_Å": "O 2.34, O 2.41, O 2.42, O 2.47, O 2.78, Sr 2.85", "next_site_eV": 0.66, "neighbours_there_Å": "O 2.36, O 2.43, O 2.48, O 2.51, O 2.70, O 3.06, Sr 3.08", "guest_moves_Å": 1.8, "film's_largest_move_Å": 0.7}, {"top_eV": 1.72, "neighbours_at_the_top_Å": "O 2.35, O 2.39, O 2.59, O 2.60, O 2.82, Ti 2.91, Sr 2.96", "next_site_eV": 1.61, "neighbours_there_Å": "O 2.54, O 2.56, O 2.57, O 2.58, O 2.69, O 2.72, Sr 2.78, Ti 2.79, O 2.87, O 3.04, Sr 3.35", "guest_moves_Å": 2.6, "film's_largest_move_Å": 1.1, "lesser_sites_passed": 1}], "film's_bonds_changed_at_the_end": {"made": {"Sr–O": 1}}, "lasting_change_in_the_film_eV": 0.0}}}, "doubts": ["Some of these results are doubtful; see the notes after them."], "notes_on_the_results": {"doubts": ["In cell 1 the guest leaves the film damaged, so a lower way probably exists, which may be a collective one."]}, "run_times": ["further relaxations at one charge, in r²SCAN at the searches' cutoff, in our DFT code, 2 runs (106 atoms): 1,036 to 1,303 s each on 8 vCPUs (AMD EPYC).", "a stretch of the search for hops, in r²SCAN at the searches' cutoff, in our DFT code, 4 runs (106 atoms): 6,057 to 7,332 s each on 16 vCPUs (Intel Xeon, Intel Xeon 6975P-C).", "searches for saddles and their ends with a learned potential, and not DFT, 2 runs (106 atoms): 615 to 648 s each on one shared H100.", "saddles from proposed paths, in r²SCAN at the searches' cutoff, in our DFT code (106 atoms): 1,560 s on 8 vCPUs (AMD EPYC).", "single points in r²SCAN, with the search for lower states, in our DFT code, 6 runs (105 to 106 atoms): 417 to 1,068 s each on 8 vCPUs (AMD EPYC, Intel Xeon).", "single points in r²SCAN, then r²SCAN+rVV10, then PBEsol, with the search for lower states, in our DFT code, 5 runs (106 atoms): 100 to 383 s each on 8 vCPUs (AMD EPYC, Intel Xeon).", "single points in HSE06, then DD-PBE0, with the search for lower states, in our DFT code, 5 runs (106 atoms): 16 to 22 s each on one H100.", "relaxations of the film with the guest taken out, in r²SCAN at the searches' cutoff, in our DFT code, 2 runs (105 atoms): 244 to 284 s each on 4 vCPUs (AMD EPYC, AMD EPYC 9755).", "single point with r²SCAN, then the RPA, in our DFT code, 3 runs (106 atoms): 47 to 52 s each on one H100."]}